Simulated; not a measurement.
{"formula": "Ti3Mn2Ag", "space_group": "P4/mmm", "property": "relaxed structure and formation energy", "method": {"name": "r²SCAN", "program": "dft", "known_error": "On alloys and other crystals with few anions or none in our tests, it missed measured formation enthalpies by 0.05 eV per atom and volumes by 1.5% on average. Its competing phases and elements may have used one too. Put on one zero, their energies agreed within 0.13 meV per atom in nine of ten, but about one magnetic run in fifty ended in another state."}, "notes": ["A learned potential took the relaxation's first steps, and DFT finished it. No distortion of lower symmetry was looked for, except any that an order of spins or orbitals brings, so the crystal may be unstable against one.", "The hull is built from a list of measured and predicted phases of these elements, in the same method. Most of those were relaxed by a learned potential and then loosely by DFT, which in a few left the potential's cell as it was.", "In our tests the cohesive energies of 22 transition metals missed by 0.4 eV per atom on average, and a compound carries its elements' errors in proportion.", "The states at the Fermi level are averaged over about 0.1 eV.", "A label such as Ti1 counts that element's sites, in the structure's order.", "The formation energy is relative to ω-Ti (lower in r²SCAN than its usual form), antiferromagnetic δ-Mn (lower in r²SCAN than its usual form) and fcc Ag.", "Our list of phases has no other structure of this formula, so none was compared."], "values": {"formation_energy_eV_per_atom": -0.08, "energy_above_hull_meV_per_atom": 21, "cohesive_energy_eV_per_atom": 3.98, "band_gap_eV": 0.0, "states_at_fermi_level_per_eV_per_atom": 0.55, "unenhanced_sommerfeld_coefficient_mJ_per_K2_per_mol_of_atoms": 1.3, "density_g_per_cm3": 6.92, "volume_Å3_per_atom": 14.46, "magnetic_order": "none", "dimensions_of_bonding": 3, "is_polar": false, "nearest_neighbours_Å": {"Ti–Mn": 2.49, "Ti–Ag": 2.91}, "neighbours": {"Ti1": "8 Mn at 2.61 Å and 6 Ti (2 at 2.86 and 4 at 2.98 Å)", "Ti2": "4 Mn at 2.49 Å, 5 Ti (1 at 2.86 and 4 at 2.98 Å) and 4 Ag at 2.91 Å", "Mn": "8 Ti (4 at 2.49 and 4 at 2.61 Å) and 5 Mn (4 at 2.98 and 1 at 3.07 Å)", "Ag": "8 Ti at 2.91 Å and 4 Ag at 2.98 Å"}, "shortest_distances_of_other_pairs_Å": {"Mn–Ag": 3.34}, "lowest_mixture_of_other_formulas": [{"formula": "TiMn", "space_group": "Pm-3m", "share_of_atoms": 0.667, "formation_energy_eV_per_atom": -0.124, "structure_is_by_analogy": true}, {"formula": "TiAg", "space_group": "P4/nmm", "share_of_atoms": 0.333, "formation_energy_eV_per_atom": -0.054, "structure_is_from": "the Materials Project"}], "energy_above_that_mixture_meV_per_atom": 21}, "structure": {"cell": {"a": 2.984, "c": 9.746}, "sites": [["Ti", "1a", 0, 0, 0], ["Ti", "2g", 0, 0, 0.2939], ["Mn", "2h", 0.5, 0.5, 0.1573], ["Ag", "1d", 0.5, 0.5, 0.5]], "relaxed_in": "r²SCAN", "before_relaxation": {"source": "a calculated one from the Open Quantum Materials Database", "space_group": "P4/mmm", "cell": {"a": 2.972, "c": 9.876}, "sites": [["Ti", "1a", 0, 0, 0], ["Ti", "2g", 0, 0, 0.2916], ["Mn", "2h", 0.5, 0.5, 0.1555], ["Ag", "1d", 0.5, 0.5, 0.5]]}}, "notes_on_the_results": {"notes": ["The relaxed crystal is itself among the listed phases, one from OQMD.", "This is the lowest state found from 15 collinear starts. With the two compared states relaxed and with the full k-points, the best magnetic state is antiferromagnetic, with moments of up to 2.7 μB, and lies 25 meV per Mn higher."]}, "run_times": {"relaxation_and_ground_state": ["The learned potential PET-OMat, first guess at the structure, which DFT may not use (6 atoms): 10 s on 4 vCPUs (AMD EPYC).", "r²SCAN single point, 15 runs: from 7 s (6 atoms, 484 k-points, light settings) to 45 s (12 atoms, 242 k-points, spin-polarised, light settings) on 4 vCPUs (AMD EPYC), summing to 5.7 min.", "r²SCAN single point, 3 runs (12 atoms, spin-polarised): from 16 s (256 k-points, light settings) to 19 s (512 k-points) on 16 vCPUs (AMD EPYC), summing to 54 s.", "r²SCAN relaxation (6 atoms, 486 k-points, 6 steps): 18 s on 4 vCPUs (AMD EPYC).", "r²SCAN relaxation (12 atoms, 196 k-points, spin-polarised, 7 steps): 25 s on 16 vCPUs (AMD EPYC).", "r²SCAN single point, 5 runs (spin-polarised, light settings): from 25 s (6 atoms, 512 k-points) to 51 s (12 atoms, 256 k-points) on 4 vCPUs (AMD EPYC), summing to 2.9 min.", "r²SCAN single point with band energies (6 atoms, 484 k-points, bands at 247 k-points): 22 s on 4 vCPUs (AMD EPYC).", "Together these used 59 vCPU-minutes."]}}